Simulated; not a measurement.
{"series": "Core levels after adsorption of the compounds MCl4 on amorphous Al₂O₃ with 7.2 OH per nm²", "what_changes": "the central atom M", "about": "These values are gathered from the members' own records, and the series may have further members that aren't given here. A pair of members is compared in the methods that have both. The methods disagree on it if two put it in opposite orders, each by more than any stated margin, and it's otherwise too close to tell if one is within that margin. Signs are counted likewise. A percentage is null where the mean size is within the margin. Agreement between methods doesn't show that they're right.", "quantities": [{"quantity": "shift of the named atom's line from the free molecule's, in eV", "methods_and_checks": ["Plane-wave PAW DFT in VASP 6.6.1, as the difference of total energies with and without a core hole, corrected on a surface for the hole's periodic images. Each functional takes the same structure, which r²SCAN+rVV10 in our DFT code relaxed, mostly from a learned potential's proposal. Each element's binding energies are tied to one measured line, so the functionals' agreement on their size shows little, and it's their changes between members that test them. The runs have a frozen core, and on our test molecules r²SCAN's 2p shifts of Al, Si, P and S were on average 6 to 7% larger than all-electron PySCF's, by up to 0.6 eV, and some metals' were off by as large a share or more. A small shift whose initial- and final-state parts nearly cancel can be off by a larger one. A member with unlike atoms of an element gives the sort that its note names. Unless the quantity names an element, that atom can be of another element from one member to the next, as the one that binds comes first. Outside metals each face has its own zero, its vacuum level, so a change of binding energy between faces includes that of their potentials, and spectra wouldn't show it as it stands. Members can differ in their site and coverage, and their own records have the known errors."], "members": [{"member": "SiCl4", "note": "2p3/2 of Si in SiCl4, bonded to 4 Cl, and to O of the surface; counted from free SiCl4's Si bonded to 4 Cl; its sort is unchecked against measurements", "r²SCAN": -1.54, "HSE06": -1.52, "PBEsol": -1.62}, {"member": "TiCl4", "note": "2p3/2 of Ti in TiCl4, bonded to 4 Cl, and to 2 O of the surface; counted from free TiCl4's Ti bonded to 4 Cl; its own record has a doubt; its sort is unchecked against measurements. Its energy was slow to settle, probably as electrons drifted into a level that the hole pulls down, so every functional's value may include some or all of that transfer. Its values, but for PBEsol's, are from a second start, which stops sooner, with less transfer of electrons, and where a transfer is real the first may be the better.", "HSE06": -1.55, "PBEsol": -1.83}, {"member": "GeCl4", "note": "3d5/2 of Ge in GeCl4, bonded to 4 Cl, and to O of the surface; counted from free GeCl4's Ge bonded to 4 Cl; its sort is unchecked against measurements", "r²SCAN": -1.9, "HSE06": -1.85, "PBEsol": -1.99}, {"member": "ZrCl4", "note": "3d5/2 of Zr in ZrCl4, bonded to 4 Cl, and to 3 O of the surface; counted from free ZrCl4's Zr bonded to 4 Cl; its sort is unchecked against measurements", "r²SCAN": -1.9, "HSE06": -1.86, "PBEsol": -1.96}, {"member": "SnCl4", "note": "3d5/2 of Sn in SnCl4, bonded to 4 Cl, and to O of the surface; counted from free SnCl4's Sn bonded to 4 Cl; its sort is unchecked against measurements", "r²SCAN": -2.37, "HSE06": -2.33, "PBEsol": -2.45}, {"member": "HfCl4", "note": "4f7/2 of Hf in HfCl4, bonded to 4 Cl, and to 3 O of the surface; counted from free HfCl4's Hf bonded to 4 Cl; its sort is unchecked against measurements", "r²SCAN": -1.88, "HSE06": -1.87, "PBEsol": -1.95}]}, {"quantity": "Cl 2p3/2 binding energy from the clean face's vacuum level, in eV", "methods_and_checks": ["Plane-wave PAW DFT in VASP 6.6.1, as the difference of total energies with and without a core hole, corrected on a surface for the hole's periodic images. Each functional takes the same structure, which r²SCAN+rVV10 in our DFT code relaxed, mostly from a learned potential's proposal. Each element's binding energies are tied to one measured line, so the functionals' agreement on their size shows little, and it's their changes between members that test them. The runs have a frozen core, and on our test molecules r²SCAN's 2p shifts of Al, Si, P and S were on average 6 to 7% larger than all-electron PySCF's, by up to 0.6 eV, and some metals' were off by as large a share or more. A small shift whose initial- and final-state parts nearly cancel can be off by a larger one. A member with unlike atoms of an element gives the sort that its note names. Unless the quantity names an element, that atom can be of another element from one member to the next, as the one that binds comes first. Outside metals each face has its own zero, its vacuum level, so a change of binding energy between faces includes that of their potentials, and spectra wouldn't show it as it stands. Members can differ in their site and coverage, and their own records have the known errors."], "members": [{"member": "SiCl4", "note": "2p3/2 of Cl in SiCl4, bonded to Si; the mean of 2 at 203.97 and 2 at 204.61 in r²SCAN; its sort is unchecked against measurements", "r²SCAN": 204.29, "HSE06": 204.29, "PBEsol": 204.26}, {"member": "TiCl4", "note": "2p3/2 of Cl in TiCl4, bonded to Ti; its sort is unchecked against measurements", "r²SCAN": 203.62, "HSE06": 203.65, "PBEsol": 203.61}, {"member": "GeCl4", "note": "2p3/2 of Cl in GeCl4, bonded to Ge; the mean of 1 at 203.78 and 3 at 204.54 in r²SCAN; its sort is unchecked against measurements", "r²SCAN": 204.35, "HSE06": 204.36, "PBEsol": 204.28}, {"member": "ZrCl4", "note": "2p3/2 of Cl in ZrCl4, bonded to Zr, and to Al of the surface; its sort is unchecked against measurements", "r²SCAN": 203.65, "HSE06": 203.67, "PBEsol": 203.65}, {"member": "SnCl4", "note": "2p3/2 of Cl in SnCl4, bonded to Sn; the mean of 2 at 203.43 and 2 at 203.88 in r²SCAN; its sort is unchecked against measurements", "r²SCAN": 203.66, "HSE06": 203.66, "PBEsol": 203.63}, {"member": "HfCl4", "note": "2p3/2 of Cl in HfCl4, bonded to Hf, and to Al of the surface; its sort is unchecked against measurements", "r²SCAN": 203.75, "HSE06": 203.76, "PBEsol": 203.75}], "agreement": {"margin": 0.1, "all methods": {"on_each_member's_sign": {"agree": 6, "disagree": 0}, "on_each_pair's_order": {"agree": 9, "disagree": 0, "too_close_to_tell": 6}}, "HSE06 against r²SCAN": {"on_each_member's_sign": {"agree": 6, "disagree": 0}, "on_each_pair's_order": {"agree": 9, "disagree": 0, "too_close_to_tell": 6}, "mean_difference": 0.0117, "mean_absolute_difference_as_percent_of_the_mean_size": 0.0, "mean_absolute_difference_in_changes_between_members_as_percent_of_their_mean_size": 3.7}, "PBEsol against r²SCAN": {"on_each_member's_sign": {"agree": 6, "disagree": 0}, "on_each_pair's_order": {"agree": 9, "disagree": 0, "too_close_to_tell": 6}, "mean_difference": -0.0233, "mean_absolute_difference_as_percent_of_the_mean_size": 0.0, "mean_absolute_difference_in_changes_between_members_as_percent_of_their_mean_size": 8.1}}}, {"quantity": "shift from the substrate's own line, of a surface atom that the species has changed, in eV", "methods_and_checks": ["Plane-wave PAW DFT in VASP 6.6.1, as the difference of total energies with and without a core hole, corrected on a surface for the hole's periodic images. Each functional takes the same structure, which r²SCAN+rVV10 in our DFT code relaxed, mostly from a learned potential's proposal. Each element's binding energies are tied to one measured line, so the functionals' agreement on their size shows little, and it's their changes between members that test them. The runs have a frozen core, and on our test molecules r²SCAN's 2p shifts of Al, Si, P and S were on average 6 to 7% larger than all-electron PySCF's, by up to 0.6 eV, and some metals' were off by as large a share or more. A small shift whose initial- and final-state parts nearly cancel can be off by a larger one. A member with unlike atoms of an element gives the sort that its note names. Unless the quantity names an element, that atom can be of another element from one member to the next, as the one that binds comes first. Outside metals each face has its own zero, its vacuum level, so a change of binding energy between faces includes that of their potentials, and spectra wouldn't show it as it stands. Members can differ in their site and coverage, and their own records have the known errors."], "members": [{"member": "SiCl4", "note": "1s of surface O bonded to H and Al, and to Si of the species; its sort is unchecked against measurements", "r²SCAN": 2.8, "HSE06": 2.81, "PBEsol": 2.66}, {"member": "TiCl4", "note": "1s of surface O bonded to H and Al, and to Ti of the species; its sort is unchecked against measurements", "r²SCAN": 1.3, "HSE06": 1.35, "PBEsol": 1.2}, {"member": "GeCl4", "note": "1s of surface O bonded to H and Al, and to Ge of the species; its sort is unchecked against measurements", "r²SCAN": 1.64, "HSE06": 1.66, "PBEsol": 1.55}, {"member": "ZrCl4", "note": "1s of surface O bonded to H and 2 Al, and to Zr of the species; its sort is unchecked against measurements", "r²SCAN": 1.28, "HSE06": 1.32, "PBEsol": 1.22}, {"member": "SnCl4", "note": "1s of surface O bonded to H and Al, and to Sn of the species; its sort is unchecked against measurements", "r²SCAN": 1.49, "HSE06": 1.5, "PBEsol": 1.38}, {"member": "HfCl4", "note": "1s of surface O bonded to 3 Al, and to Hf of the species; its sort is unchecked against measurements", "r²SCAN": -0.06, "HSE06": -0.03, "PBEsol": 0.0}], "agreement": {"margin": 0.1, "all methods": {"on_each_member's_sign": {"agree": 5, "disagree": 0, "too_close_to_tell": 1}, "on_each_pair's_order": {"agree": 14, "disagree": 0, "too_close_to_tell": 1}}, "HSE06 against r²SCAN": {"on_each_member's_sign": {"agree": 5, "disagree": 0, "too_close_to_tell": 1}, "on_each_pair's_order": {"agree": 14, "disagree": 0, "too_close_to_tell": 1}, "mean_difference": 0.0267, "mean_absolute_difference_as_percent_of_the_mean_size": 1.9, "mean_absolute_difference_in_changes_between_members_as_percent_of_their_mean_size": 1.9}, "PBEsol against r²SCAN": {"on_each_member's_sign": {"agree": 5, "disagree": 0, "too_close_to_tell": 1}, "on_each_pair's_order": {"agree": 14, "disagree": 0, "too_close_to_tell": 1}, "mean_difference": -0.0733, "mean_absolute_difference_as_percent_of_the_mean_size": 6.5, "mean_absolute_difference_in_changes_between_members_as_percent_of_their_mean_size": 7.5}}}]}